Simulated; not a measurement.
{"formula": "KAg2Cl3", "space_group": "Cmcm", "property": "spin–orbit splittings at the band edges", "method": {"name": "r²SCAN with spin–orbit coupling", "program": "dft", "known_error": "In our tests on 11 semiconductors with no atom heavier than tellurium, r²SCAN's split-off energies were typically 5% under the measured ones (in Carrier and Wei, arXiv:cond-mat/0403409), while its gaps are usually too narrow, and its spin splittings have had only one test against measurement (Sakano et al., arXiv:1205.3005)."}, "notes": ["The bands, and so the gap, were made self-consistent with spin–orbit coupling, with no atom moved.", "The crystal has an inversion, which with time reversal keeps every level twofold, so no band's spins are split.", "Coordinates of k are in the reciprocal axes of the conventional cell.", "The remaining notes are on the crystal's structure and ground state.", "r²SCAN+rVV10 puts Cu's and Ag's filled d levels too high, so such a compound's gap is typically 1 to 2 eV too narrow, and can close."], "structure": {"cell": {"a": 12.824, "b": 8.761, "c": 5.927}, "sites": [["K", "4c", 0, 0.1632, 0.25], ["Ag", "8g", 0.1723, 0.6529, 0.25], ["Cl", "4c", 0, 0.8099, 0.25], ["Cl", "8g", 0.1888, 0.366, 0.25]], "relaxed_in": "r²SCAN+rVV10", "starting_structure": "a calculated one from the Alexandria database"}, "values": {"r²SCAN_gap_without_the_coupling_eV": 2.33, "r²SCAN_gap_with_the_coupling_eV": 2.31, "valence_top_at": "zone-boundary point k = (0, 0, 0.5)", "conduction_bottom_at": "Γ", "valence_spin_splitting_meV": 0, "valence_spin_splitting_coefficient_α_eV_Å": 0, "conduction_spin_splitting_meV": 0, "conduction_spin_splitting_coefficient_α_eV_Å": 0}, "ground_state": {"method": "r²SCAN+rVV10", "program": "dft", "energy_above_hull_meV_per_atom": 84, "magnetic_order": "none"}, "notes_on_the_results": {"notes": ["Without the coupling, neither edge is a threefold level that lies clear of the other bands, so no split-off energy is given.", "The remaining notes are on the crystal's structure and ground state.", "The crystal's relaxation began in space group Cmc2_1 with 12 atoms in the primitive cell, and ended within 0.03 Å of the higher symmetry of space group Cmcm."]}, "run_times": {"this_property": ["r²SCAN single point, 2 runs (12 atoms): 23 s (36 k-points) and 42 s (120 k-points) on 4 vCPUs (Intel Xeon).", "r²SCAN single point with band energies (12 atoms, 36 k-points, bands at 57 k-points): 9 s on 16 vCPUs (AMD EPYC).", "r²SCAN single point with band energies (12 atoms, 36 k-points, bands at 8 k-points): 22 s on 4 vCPUs (Intel Xeon).", "r²SCAN+SOC single point with band energies (12 atoms, 36 k-points, with a search for the band edges over many further k-points): 11 s on 16 vCPUs (AMD EPYC).", "Together these used 11 vCPU-minutes."]}}